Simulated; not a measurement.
{"film": "amorphous In–Zn oxide (In:Zn = 1:3)", "defect": "an oxygen vacancy", "method": "Plane-wave PAW DFT in VASP 6.6.1, with the potentials In_d, Ga_d_GW, Zn, O and H, at 450 eV, in a periodic amorphous cell of about 72 metal atoms, made self-consistent at the one k-point (¼, ¼, ¼). Each run begins with a rough one in PBEsol, which in a charged cell gives a BRMIX warning, as it starts from neutral atoms. Every run is a single point at a structure that r²SCAN relaxed in our DFT code, in a cell that a learned potential had quenched. A defect's structure is a minimum from a search about one site. It needn't be the lowest there, nor its charge the stable one. The cell has one defect for about 100 O, and a uniform background cancels any charge. Its O are matched to the perfect film's by the least movement, which also names any vacant site, and a distance from the defect is from the nearest of that site and its H. r²SCAN and LAK are meta-GGAs, and HSE06 is a screened hybrid. A quadrupole coupling, as NMR sees it, is C_Q = eQV_zz/h, where V_zz is the largest principal value in size of the electric field gradient at the nucleus, with the atoms at rest and no spin. η is that tensor's asymmetry, from 0 to 1, and near 1 the sign of C_Q means little. Q is 2.85783 for ²H, −25.58 for ¹⁷O, 772 for ¹¹⁵In, 107 for ⁷¹Ga and 122 for ⁶⁷Zn, in mb (Pyykkö, Mol. Phys. 116, 1328, 2018), the last good to 8%. The cores are frozen, so their polarisation is left out. The atoms described are any H, any hydroxyl's O, the nearest metal to any H on metal and, where electrons are trapped, the nearby metal or pair of metals whose spheres gain most s electrons in r²SCAN. Beside an H, those must also match the metals that hold the electrons in our DFT code. If that leaves no O or no metal, the most changed one is added, which is that within 4 Å whose 1s level the defect moves most, up or down. In, Ga and Zn count as bonded to O within 2.65, 2.35 and 2.5 Å, and to H within 2.45, 2.2 and 2.25, and H to O within 1.3.", "film's_making": "The film is modelled by 7 cubic, periodic and stoichiometric cells of 153 atoms, with no surface and no hydrogen of their own. A learned potential cooled each from a melt, at 30 K/ps from 1,900 to 700 K, at no pressure. Most compositions were cooled more slowly, but those like this one then tend to crystallise. 3 more of this film's cells were dropped for beginning to crystallise. r²SCAN relaxed the cells to zero pressure, though a cube keeps a shear stress of about 1 GPa, and aged them: it put a vacancy (neutral, and +2) or a proton at each O, or a hydride beside each metal atom, relaxed, undid that and relaxed again, and kept any form that was over 0.04 eV lower with no O–O or metal–metal bond. A wider search can still find lower ones. A sputtered or ALD film isn't made so, and its structure may differ.", "known_errors": "Against PySCF's r²SCAN with all electrons in 11 small molecules, the gradients at In, Ga and Zn were on average 10 to 12% too small with the usual potentials, and 2 to 4% with semicore ones, which free the next s and p shells. With either they were about 4% too small at O, and 3% too large at H. In four cells of amorphous InGaZnO₄, semicore potentials raised In's by 10%, Ga's by 9% and Zn's by 4%. No value here is corrected for that. In five defects' cells with the usual potentials, a cutoff of 600 eV or four k-points moved an element's in r²SCAN by under 1% on average. No larger cell was tried, and no second code has repeated a film.", "lab_check": "Against seven measured couplings of Zn, Ga and O in crystalline oxides and hydroxides, r²SCAN's median miss was 20%, which misses our bar of 15%, LAK's 20% and HSE06's 18%. r²SCAN's were 20 to 26% too small at three Ga, 43% at the one Zn, and up to 17% too large at three O. With semicore potentials, which we tried afterwards, its median miss was 18%. We found none at In or H, or in a film.", "series": "Quadrupole couplings: oxygen vacancies in amorphous In–Zn oxide (In:Zn = 1:3)", "cell": {"name": "cell 1, site 89", "atoms_with_no_defect": "In18 Zn54 O81", "side_Å": 12.35, "film's_density_g/cm³": 6.03}, "charge": "+2", "metals_about_the_vacant_site_in_the_perfect_film": "InZn3", "atoms_within_4_Å_of_the_defect_or_described_below,_by_their_numbers_in_this_cell,_xyz_in_Å": "the vacant site: 0.00 0.00 0.00; In 9: -0.22 -0.88 -1.87; O 139: 1.77 -0.81 -0.92; Zn 63: 2.08 0.52 0.69; Zn 52: 1.17 -1.80 1.69; O 125: -2.27 -0.27 -1.70; O 73: -2.52 0.69 1.18; O 78: 0.57 0.82 -2.89; Zn 58: -1.86 -0.81 2.29; O 105: 0.01 -0.84 2.94; Zn 67: -2.82 1.33 -0.59; O 91: 2.38 2.04 -0.52; O 142: 1.76 1.56 2.35; O 95: 0.16 -3.18 1.09; O 147: -1.18 -2.83 -1.52; O 107: 2.86 -1.07 1.79; Zn 39: 1.41 2.44 -2.18; O 120: -0.88 3.31 1.11; Zn 64: 2.52 0.04 -2.69; Zn 50: -1.73 -3.29 0.26; Zn 30: -1.28 3.50 -0.87; Zn 32: -2.12 2.28 2.39; O 115: -3.02 -2.17 1.27; Zn 53: 3.49 -1.87 -0.32; Zn 49: 0.74 3.26 2.18", "nuclei": [{"nucleus": "¹⁷O of atom 107", "is": "the most changed O within 4 Å", "neighbours_(and_how_many_O_each_metal_has)": "Zn at 1.84 Å (3 O), Zn at 2.01 Å (4 O), Zn at 2.08 Å (4 O), Zn at 2.35 Å (5 O)", "from_the_defect_Å": 3.54, "in_the_perfect_film": "Zn at 1.88 Å (4 O), Zn at 1.91 Å (4 O), Zn at 1.96 Å (4 O)", "moved_from_there_Å": 0.23, "in_the_perfect_film_in_r²SCAN": {"C_Q_MHz": -3.78, "η": 0.97}, "C_Q_MHz": {"r²SCAN": 3.38, "LAK": 3.26, "HSE06": 3.47}, "η": {"r²SCAN": 0.32, "LAK": 0.3, "HSE06": 0.33}}, {"nucleus": "⁶⁷Zn of atom 52", "is": "the most changed metal within 4 Å", "neighbours": "O at 1.82, 1.84 and 1.96 Å; nearest metal Zn at 2.68 Å", "from_the_defect_Å": 2.73, "in_the_perfect_film": "O at 1.88, 1.94, 1.96 and 2.02 Å; nearest metal Zn at 2.86 Å", "moved_from_there_Å": 0.74, "in_the_perfect_film_in_r²SCAN": {"C_Q_MHz": -15.2, "η": 0.39}, "C_Q_MHz": {"r²SCAN": 56.0, "LAK": 56.8, "HSE06": 57.1}, "η": {"r²SCAN": 0.59, "LAK": 0.57, "HSE06": 0.65}}], "other_atoms_within_4_Å": {"columns": "the atom (and its neighbours), its distance from the defect in Å, C_Q in MHz in the perfect film in r²SCAN, the same here in r²SCAN, LAK and HSE06, and η here in r²SCAN", "rows": ["In 9 (5 O) 2.07 218 -139 -135 -150 0.96", "O 139 (InZn3) 2.15 1.84 3.38 3.25 3.54 0.61", "Zn 63 (4 O) 2.25 25.2 41.7 42.7 42.1 0.11", "O 125 (In2Zn2) 2.85 -1.49 -3.23 -3.13 -3.44 0.37", "O 73 (InZn3) 2.87 3.29 4.49 4.17 4.67 0.61", "O 78 (InZn3) 3.06 3.14 3.00 2.76 3.16 0.48", "Zn 58 (4 O) 3.06 15.2 15.7 16.0 15.8 0.73", "O 105 (InZn3) 3.06 -2.96 -2.20 -2.16 -2.26 0.26", "Zn 67 (4 O) 3.17 -15.4 -29.8 -30.1 -31.9 0.39", "O 91 (Zn4) 3.17 -1.01 -2.35 -2.22 -2.45 0.96", "O 142 (InZn3) 3.32 2.77 2.28 2.30 2.28 0.78", "O 95 (Zn4) 3.37 2.06 1.96 1.82 2.04 0.27", "O 147 (In2Zn2) 3.42 -2.06 -1.64 -1.54 -1.73 0.75", "Zn 39 (4 O) 3.56 -10.9 10.9 11.2 11.1 0.81", "O 120 (InZn3, was Zn4) 3.60 -2.26 3.80 3.54 3.90 0.30", "Zn 64 (4 O) 3.69 16.6 24.2 24.8 24.4 0.17", "Zn 50 (4 O) 3.73 23.1 25.8 26.3 26.3 0.84", "Zn 30 (4 O) 3.82 12.3 16.1 16.4 16.7 0.08", "Zn 32 (4 O) 3.93 16.9 13.8 14.1 14.1 0.81", "O 115 (InZn3) 3.93 2.26 2.91 2.74 3.03 0.43", "Zn 53 (5 O, was 4 O) 3.98 15.9 -24.7 -25.3 -25.6 0.53", "Zn 49 (4 O) 3.99 17.0 -18.1 -18.4 -19.1 0.69"]}, "run_times": ["r²SCAN ground state, with core levels and field gradients, in VASP, 2 runs (152 to 153 atoms): 373 to 464 s each on 16 vCPUs (AMD EPYC).", "LAK ground state, with core levels and field gradients, in VASP (152 atoms): 613 s on 16 vCPUs (Intel Xeon).", "HSE06 ground state, with core levels and field gradients, in VASP (152 atoms): 2,625 s on 16 vCPUs (AMD EPYC)."]}